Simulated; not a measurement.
{"formula": "OsSi", "space_group": "Pm-3m", "property": "relaxed structure and formation energy", "method": {"name": "r²SCAN", "program": "our DFT code", "known_error": "On alloys and other crystals with few anions or none in our tests, it missed measured formation enthalpies by 0.05 eV per atom and volumes by 1.5% on average. Its competing phases and elements may have used one too. Put on one zero, their energies agreed within 0.13 meV per atom in nine of ten, but about one magnetic run in fifty ended in another state."}, "notes": ["A learned potential took the relaxation's first steps, and DFT finished it. No distortion of lower symmetry was looked for, except any that an order of spins or orbitals brings, so the crystal may be unstable against one.", "The values with spin–orbit coupling rest on a further run, with no atom moved. All the others leave it out. In our tests on six compounds, our DFT code and VASP differed by 0.01 eV per atom on average in the coupling's effect on the formation energy.", "The hull is built from a list of measured and predicted phases of these elements, in the same method. Most of those were relaxed by a learned potential and then loosely by DFT, which in a few left the potential's cell as it was.", "In our tests the cohesive energies of 22 transition metals missed by 0.4 eV per atom on average, and a compound carries its elements' errors in proportion.", "The states at the Fermi level are averaged over about 0.1 eV.", "The formation energy is relative to hcp Os and diamond Si.", "A real form can lie above another if it is made at high pressure or temperature. DFT can also misrank two forms, as r²SCAN puts rutile above anatase, and hcp Co above bcc."], "values": {"formation_energy_eV_per_atom": -0.348, "energy_above_hull_meV_per_atom": 27, "cohesive_energy_eV_per_atom": 6.74, "band_gap_eV": 0.0, "states_at_fermi_level_per_eV_per_atom": 0.13, "unenhanced_sommerfeld_coefficient_mJ_per_K2_per_mol_of_atoms": 0.31, "density_g_per_cm3": 14.33, "volume_Å3_per_atom": 12.65, "magnetic_order": "none", "formation_energy_with_spin_orbit_eV_per_atom": -0.319, "band_gap_with_spin_orbit_eV": 0.0, "states_at_fermi_level_with_spin_orbit_per_eV_per_atom": 0.12, "dimensions_of_bonding": 3, "is_polar": false, "nearest_neighbours_Å": {"Os–Si": 2.54}, "neighbours": {"Os": "8 Si at 2.54 Å and 6 Os at 2.94 Å", "Si": "8 Os at 2.54 Å and 6 Si at 2.94 Å"}, "lowest_mixture_of_other_formulas": [{"formula": "Os2Si3", "space_group": "Pbcn", "share_of_atoms": 0.833, "formation_energy_eV_per_atom": -0.449, "structure_is_from": "the Materials Project"}, {"formula": "Os", "share_of_atoms": 0.167}], "energy_above_that_mixture_meV_per_atom": 26}, "measured": ["Measured on OsSi (cubic FeSi type, P213): band gap 0.34 eV (300 K).", "Measured on OsSi (P213): band gap 0.34 eV (direct).", "Measured: density 13.98 g/cm³ (CsCl type).", "Measured on OsSi (P213): formation enthalpy -65.2 kJ/mol (298 K).", "Measured on SiOs (P213): volume 13.22 Å³/atom (diffraction)."], "structure": {"cell": {"a": 2.936}, "sites": [["Os", "1a", 0, 0, 0], ["Si", "1b", 0.5, 0.5, 0.5]], "relaxed_in": "r²SCAN", "before_relaxation": {"source": "a calculated one from the Materials Project", "space_group": "Pm-3m", "cell": {"a": 2.938}, "sites": [["Os", "1a", 0, 0, 0], ["Si", "1b", 0.5, 0.5, 0.5]]}}, "notes_on_the_results": {"notes": ["The crystal lies 27 meV per atom above another structure of this formula, a measured one (COD 1527671) in space group P2_13. That structure has a formation energy of −0.376 eV per atom and 13.5 Å³ per atom, and is listed with 8 atoms in its primitive cell. On its own mesh of k-points, that structure's gap is 0.7 eV in r²SCAN (a full calculation, which looks between those k-points, may find it up to 1 eV narrower, or closed).", "The relaxed crystal is itself among the listed phases, one from the Materials Project, and the Materials Project or the COD lists a sample in its space group.", "No lower state came from starting with parallel spins."]}, "run_times": {"relaxation_and_ground_state": ["Our DFT code, r²SCAN single point, 4 runs (2 atoms): from 3 s (2,000 k-points, light settings) to 6 s (500 k-points, spin-polarised) on 4 vCPUs, summing to 18 s.", "Our DFT code, r²SCAN relaxation, 2 runs (2 atoms): 10 s (3,456 k-points, 4 steps) and 20 s (8,788 k-points, 5 steps) on 4 vCPUs.", "Our DFT code, r²SCAN single point with band energies (2 atoms, 13×13×13 k-mesh, bands at 288 k-points): 8 s on 4 vCPUs (Intel Xeon Platinum 8488C).", "Our DFT code, r²SCAN single point with density of states (2 atoms, 5,488 k-points): 4 s on 4 vCPUs (Intel Xeon Platinum 8375C).", "Our DFT code, r²SCAN+SOC single point with density of states (2 atoms, 5,488 k-points): 8 s on 4 vCPUs (AMD EPYC 9R45).", "Together these used 4.5 vCPU-minutes."]}}